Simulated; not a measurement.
{"material": "amorphous SiO₂/largely crystalline HfO₂ with an oxide layer of 50% Mg and 50% Nb, at 10.9×10¹⁴ cations/cm²", "family": "thinner and thicker dipole layers between amorphous silica and largely crystalline hafnia", "design": {"dopant": "Mg", "codopant": "Nb", "share": 50, "cations": 12}, "added_cations_1e14_per_cm2": {"Mg": 5.44, "Nb": 5.44}, "method": "Learned potentials made this structure. NEP89 quenched the two films, and PET-MAD relaxed them, and then, with every mass set to 25 u, melted the middle of the stack at 5000 K, held it at 3200 K for 4.5 ps, cooled it to 1400 K in 9 ps and then to 100 K, and relaxed it. r²SCAN at 500 eV (PAW, Γ point, dipole correction) then relaxed it for up to 12 steps, towards 0.12 eV/Å. Atoms tagged 0 stayed where the potentials put them, and those tagged 2 moved as one body. The undoped stacks' and crystalline oxides' values were calculated beforehand in the DFT code, with the same PAW files. A threshold shift is the vacuum step of a blank, which is the same stack with a layer of HfO₂, less this stack's. The blank's layer has as many cations as this one. What HSE06 adds to the blank is taken from a blank with eight. No cell was tested for whether bonds still join the silica to the hafnia.", "check_against_measurements": "At this dose the method failed its check. With La, Al and Y, mean shifts from the blank were 0.37 V off, where predicting no shift gives 0.29, though the three came out in the measured order. From the stack with no layer, which wasn't the check's zero, they were 0.20 V off. The measured values were interpolated or scaled from other doses, and the other elements and quantities are unchecked at this one. Measured with Mg alone, in other stacks: −0.2 V (Ritzenthaler et al., ICICDT 2015) and −0.5 V (Sato et al., VLSI Symposium 2008), both at unknown doses. No measured shift was compared for Nb.", "limits": "There is no silicon channel, gate metal or fixed charge, and the layer was put at the interface by hand. The potentials have no explicit long-range electrostatics. PET-MAD's energies favour large dipoles more than r²SCAN's do, so it probably exaggerates differences between layers. The slab's free faces can set its gap. The melt's height is fixed by an assumed volume for each oxide, which the added thickness mostly repeats.", "note": "This is one small glass. Its step scatters from glass to glass by 0.6 to 1.2 V, depending on the layer, so only the mean of many is a prediction. A state's shares are as the DFT code divides it among the atoms, and another division would give other shares.", "zero_of_the_shifts": "The blank only adds HfO₂ to HfO₂, which should shift nothing, yet its vacuum step lies 0.41 ± 0.05 V from that of the stack with no layer, for an unknown cause. So the zero of these shifts is unsure by about that much, and those from the blank were mostly more negative than the measured ones. This layer's mean shift is negative from the blank and positive from the stack with no layer, so the calculation doesn't show which way it moves a threshold.", "threshold_shift_of_all_cells_V": {"mean": -0.16, "standard_error": 0.075, "cells": 128, "mean_from_the_stack_with_no_layer": 0.25}, "r2SCAN": {"vacuum_step_hafnia_less_silica_eV": -0.629, "slab_gap_eV": 2.998, "highest_filled_state_shares": {"O": 0.95, "Si": 0.0, "Hf": 0.05, "Mg": 0.0, "Nb": 0.0}, "lowest_empty_state_shares": {"O": 0.32, "Si": 0.02, "Hf": 0.01, "Mg": 0.01, "Nb": 0.64}, "threshold_shift_V": -0.724, "largest_force_left_eV_per_angstrom": 0.149, "dopants": {"Mg": {"effective_coordination_number": 4.37, "oxygen_bond_angstrom": 2.038, "share_of_its_oxygens_on_Si": 0.36, "share_of_its_oxygens_on_Hf": 0.45}, "Nb": {"effective_coordination_number": 4.5, "oxygen_bond_angstrom": 1.905, "share_of_its_oxygens_on_Si": 0.32, "share_of_its_oxygens_on_Hf": 0.36}}, "Si_O_Si_bridges": 41, "oxygens_on_one_Si": 14, "O_O_bonds": 0}, "structure_from_the_learned_potentials": {"cell_angstrom": [10.5, 10.5, 30.0], "elements": "O O O O Si Si O Si Si Si Si O O Si O O O O Si O O O Si O O O Si Si O Si Si Si Si O O O O Si O O O Si O Si O O O O Si O O O O O O Si Si O Si O O O O O Si O O O O Si O O Hf O O O O O O O O O O O O O O Hf O Hf O Hf O O Hf O O O O O Hf Hf O Hf O O O O O Hf O Hf Hf Hf O Hf O Hf O Hf O O O O O O Hf Hf Hf O Hf O O O Hf Hf Hf O O O O Hf Hf O Mg O O Nb Mg O O O O O O O Mg Nb O O Nb O Nb O Mg O Nb O O Mg Mg O O O Nb O O", "tags": "111001101011111101001001001001000101011101111011100000110100111010100101112111121122211222112212121121212222222112221212121211122212112121121112111111111111111111111111111111111", "positions_angstrom": [[10.276, 4.455, 9.359], [1.714, 8.943, 11.398], [2.645, 6.777, 12.259], [1.158, 9.436, 7.268], [10.282, 9.322, 8.075], [6.4, 5.866, 12.449], [9.858, 2.384, 17.334], [3.871, 9.848, 6.583], [2.041, 4.06, 12.848], [7.702, 5.45, 6.534], [3.874, 0.222, 9.492], [5.644, 9.586, 15.444], [1.673, 4.399, 11.299], [9.078, 7.259, 13.24], [4.012, 6.728, 15.704], [3.253, 2.977, 12.955], [6.388, 6.367, 6.335], [10.345, 0.372, 11.442], [8.786, 3.986, 8.927], [4.925, 8.612, 6.413], [0.972, 6.662, 10.223], [4.45, 1.598, 8.904], [5.206, 7.167, 7.096], [6.636, 1.724, 11.528], [5.641, 7.363, 8.661], [8.546, 9.056, 5.495], [5.476, 6.056, 15.426], [4.771, 2.083, 7.391], [7.656, 3.997, 5.8], [1.159, 5.078, 9.886], [1.164, 9.407, 5.657], [3.706, 4.853, 7.991], [9.131, 0.048, 5.898], [4.703, 5.041, 9.269], [3.899, 6.18, 7.055], [8.029, 3.529, 10.269], [9.299, 10.493, 7.527], [7.558, 3.059, 11.759], [5.112, 10.206, 10.438], [5.538, 6.163, 13.809], [9.624, 7.906, 7.614], [9.362, 9.568, 11.04], [3.466, 7.427, 9.947], [6.392, 0.132, 11.386], [1.636, 0.641, 13.0], [0.422, 7.996, 5.248], [2.534, 0.582, 10.382], [5.54, 6.493, 11.252], [4.854, 6.577, 9.825], [3.931, 3.467, 7.159], [6.352, 2.299, 7.259], [4.395, 0.877, 6.348], [0.125, 0.099, 5.191], [2.744, 9.601, 5.398], [6.062, 9.978, 12.836], [1.525, 0.027, 11.533], [9.46, 7.758, 5.978], [7.816, 10.002, 10.848], [7.792, 2.586, 6.605], [8.871, 6.288, 5.758], [6.625, 4.271, 12.351], [4.109, 0.695, 14.215], [7.727, 6.722, 12.504], [8.246, 1.367, 5.615], [4.976, 9.841, 14.026], [8.867, 2.793, 7.816], [8.998, 0.633, 15.497], [2.251, 5.004, 8.69], [7.91, 5.144, 8.14], [2.172, 7.493, 10.905], [3.472, 9.816, 8.171], [10.151, 9.232, 9.666], [2.012, 2.408, 19.488], [10.074, 6.031, 13.36], [1.499, 9.435, 24.806], [8.308, 7.616, 19.085], [6.603, 1.933, 14.683], [0.626, 4.302, 15.936], [0.666, 4.2, 18.856], [6.741, 5.936, 24.809], [0.696, 0.643, 18.802], [0.649, 7.691, 18.958], [1.813, 7.684, 22.989], [9.556, 9.439, 24.756], [9.553, 5.944, 24.764], [10.074, 9.079, 16.894], [0.466, 2.427, 20.763], [5.594, 0.687, 24.378], [4.344, 4.194, 22.796], [8.186, 5.94, 23.287], [5.764, 9.446, 21.04], [4.644, 7.726, 20.682], [4.343, 0.687, 22.791], [7.069, 4.189, 22.993], [8.409, 7.812, 16.648], [7.068, 0.688, 22.993], [3.206, 5.841, 21.155], [4.299, 5.947, 24.754], [8.498, 5.894, 21.144], [0.468, 5.918, 20.788], [5.598, 4.188, 24.381], [4.613, 0.676, 20.716], [7.068, 7.688, 22.996], [4.674, 4.248, 20.646], [1.817, 0.687, 22.989], [9.596, 0.688, 22.803], [9.555, 2.438, 24.758], [6.742, 9.438, 24.809], [1.814, 4.19, 22.984], [2.931, 9.436, 23.273], [4.3, 9.439, 24.746], [9.823, 0.656, 20.619], [2.007, 9.472, 19.464], [0.351, 0.686, 24.384], [9.595, 4.19, 22.804], [5.593, 7.688, 24.382], [1.231, 0.951, 15.614], [0.352, 4.187, 24.385], [3.08, 7.663, 19.412], [0.349, 7.685, 24.387], [0.454, 9.431, 20.779], [1.498, 5.933, 24.807], [8.469, 9.383, 21.105], [1.498, 2.44, 24.8], [5.7, 6.032, 20.782], [3.165, 4.135, 19.183], [7.093, 2.409, 19.436], [2.934, 5.938, 23.276], [8.184, 9.438, 23.285], [4.301, 2.439, 24.745], [9.77, 4.209, 20.66], [6.742, 2.438, 24.805], [5.958, 0.678, 19.185], [3.157, 2.425, 21.136], [8.186, 2.438, 23.284], [9.708, 7.641, 20.608], [2.933, 2.44, 23.271], [5.697, 2.439, 20.964], [8.44, 2.496, 21.076], [9.596, 7.685, 22.803], [2.271, 9.074, 17.346], [2.021, 5.912, 19.491], [7.132, 9.467, 19.449], [4.343, 7.686, 22.793], [7.087, 0.358, 16.016], [9.726, 6.316, 17.067], [5.614, 8.126, 18.9], [2.685, 1.829, 14.412], [5.419, 8.46, 17.025], [0.853, 3.159, 13.549], [9.535, 8.488, 12.215], [3.173, 0.73, 19.214], [3.095, 2.84, 15.84], [2.041, 6.117, 17.355], [2.479, 5.149, 14.04], [1.425, 7.691, 15.005], [9.774, 4.301, 14.099], [2.886, 7.126, 14.079], [3.881, 8.682, 13.702], [3.2, 9.516, 21.138], [9.939, 4.312, 17.28], [8.482, 0.647, 19.176], [6.825, 3.223, 15.859], [8.466, 4.152, 15.681], [7.224, 5.789, 19.559], [8.584, 4.235, 18.974], [1.094, 7.739, 17.007], [7.315, 9.376, 17.316], [5.377, 4.505, 15.855], [2.583, 4.698, 16.059], [10.226, 1.56, 13.109], [8.672, 7.886, 14.696], [6.051, 4.128, 19.123], [6.539, 6.857, 16.331], [10.331, 0.64, 16.742], [8.794, 2.852, 12.783], [6.972, 2.111, 17.293]]}, "structure_after_r2SCAN": {"cell_angstrom": [10.5, 10.5, 30.0], "elements": "O O O O Si Si O Si Si Si Si O O Si O O O O Si O O O Si O O O Si Si O Si Si Si Si O O O O Si O O O Si O Si O O O O Si O O O O O O Si Si O Si O O O O O Si O O O O Si O O Hf O O O O O O O O O O O O O O Hf O Hf O Hf O O Hf O O O O O Hf Hf O Hf O O O O O Hf O Hf Hf Hf O Hf O Hf O Hf O O O O O O Hf Hf Hf O Hf O O O Hf Hf Hf O O O O Hf Hf O Mg O O Nb Mg O O O O O O O Mg Nb O O Nb O Nb O Mg O Nb O O Mg Mg O O O Nb O O", "tags": "111001101011111101001001001001000101011101111011100000110100111010100101112111121122211222112212121121212222222112221212121211122212112121121112111111111111111111111111111111111", "positions_angstrom": [[10.274, 4.447, 9.363], [1.788, 8.85, 11.482], [2.771, 6.603, 12.178], [1.158, 9.436, 7.268], [10.282, 9.322, 8.075], [6.582, 5.76, 12.338], [10.008, 2.202, 17.13], [3.871, 9.848, 6.583], [2.127, 3.951, 12.807], [7.702, 5.45, 6.534], [3.918, 0.198, 9.488], [5.871, 9.502, 15.244], [1.695, 4.311, 11.27], [9.242, 7.126, 13.093], [4.271, 6.632, 15.575], [3.328, 2.853, 12.794], [6.388, 6.367, 6.335], [10.431, 0.304, 11.487], [8.786, 3.986, 8.927], [4.925, 8.612, 6.413], [0.999, 6.625, 10.246], [4.45, 1.598, 8.904], [5.206, 7.167, 7.096], [6.704, 1.617, 11.455], [5.641, 7.363, 8.661], [8.546, 9.056, 5.495], [5.742, 5.97, 15.337], [4.771, 2.083, 7.391], [7.656, 3.997, 5.8], [1.17, 5.043, 9.897], [1.164, 9.407, 5.657], [3.706, 4.853, 7.991], [9.131, 0.048, 5.898], [4.717, 5.026, 9.255], [3.899, 6.18, 7.055], [8.015, 3.497, 10.232], [9.299, 10.493, 7.527], [7.606, 2.948, 11.704], [5.207, 10.149, 10.34], [5.898, 6.161, 13.747], [9.624, 7.906, 7.614], [9.463, 9.536, 10.998], [3.512, 7.417, 9.944], [6.516, 0.028, 11.249], [1.715, 0.516, 13.064], [0.422, 7.996, 5.248], [2.61, 0.493, 10.435], [5.654, 6.428, 11.212], [4.89, 6.552, 9.826], [3.931, 3.467, 7.159], [6.352, 2.299, 7.259], [4.395, 0.877, 6.348], [0.125, 0.099, 5.191], [2.744, 9.601, 5.398], [6.302, 9.774, 12.664], [1.596, -0.06, 11.585], [9.46, 7.758, 5.978], [7.942, 9.962, 10.671], [7.792, 2.586, 6.605], [8.871, 6.288, 5.758], [6.672, 4.144, 12.33], [4.329, 0.54, 13.877], [8.006, 6.448, 12.248], [8.246, 1.367, 5.615], [5.184, 9.675, 13.826], [8.867, 2.793, 7.816], [9.403, 0.546, 15.1], [2.251, 5.004, 8.69], [7.91, 5.144, 8.14], [2.226, 7.424, 10.916], [3.472, 9.816, 8.171], [10.301, 9.221, 9.654], [2.298, 2.288, 19.26], [10.317, 5.962, 13.221], [1.8, 9.296, 24.572], [8.57, 7.482, 18.829], [6.845, 1.808, 14.468], [1.109, 4.024, 16.019], [0.931, 4.052, 18.712], [7.042, 5.797, 24.575], [0.954, 0.498, 18.569], [0.882, 7.549, 18.753], [2.114, 7.545, 22.755], [9.857, 9.3, 24.522], [9.854, 5.805, 24.529], [10.315, 8.954, 16.683], [0.772, 2.265, 20.553], [5.895, 0.548, 24.143], [4.644, 4.055, 22.562], [8.486, 5.801, 23.053], [6.069, 9.327, 20.834], [4.928, 7.606, 20.453], [4.644, 0.548, 22.557], [7.37, 4.05, 22.759], [8.666, 7.67, 16.528], [7.369, 0.549, 22.759], [3.496, 5.664, 20.914], [4.6, 5.808, 24.52], [8.782, 5.764, 20.9], [0.755, 5.798, 20.598], [5.898, 4.049, 24.146], [4.9, 0.548, 20.484], [7.368, 7.549, 22.761], [4.958, 4.108, 20.396], [2.117, 0.548, 22.755], [9.896, 0.549, 22.569], [9.856, 2.299, 24.524], [7.043, 9.299, 24.575], [2.115, 4.052, 22.749], [3.232, 9.297, 23.039], [4.601, 9.3, 24.512], [10.112, 0.52, 20.408], [2.292, 9.343, 19.255], [0.652, 0.547, 24.15], [9.896, 4.052, 22.57], [5.894, 7.548, 24.147], [1.589, 0.892, 15.628], [0.652, 4.048, 24.15], [3.325, 7.525, 19.224], [0.65, 7.546, 24.153], [0.749, 9.3, 20.564], [1.798, 5.794, 24.573], [8.761, 9.234, 20.866], [1.799, 2.301, 24.566], [5.978, 5.907, 20.51], [3.461, 3.997, 18.891], [7.384, 2.271, 19.217], [3.235, 5.799, 23.042], [8.484, 9.299, 23.051], [4.602, 2.3, 24.511], [10.069, 4.067, 20.444], [7.043, 2.299, 24.57], [6.231, 0.554, 18.951], [3.461, 2.322, 20.884], [8.486, 2.299, 23.049], [9.98, 7.498, 20.397], [3.234, 2.3, 23.037], [6.0, 2.311, 20.734], [8.74, 2.363, 20.843], [9.897, 7.546, 22.569], [2.528, 8.946, 17.152], [2.288, 5.763, 19.288], [7.407, 9.36, 19.234], [4.644, 7.548, 22.559], [7.434, 0.209, 15.684], [10.024, 6.145, 16.815], [5.848, 8.079, 18.683], [2.951, 1.687, 14.275], [5.676, 8.407, 16.826], [0.948, 3.078, 13.536], [9.593, 8.424, 12.136], [3.439, 0.599, 18.99], [3.547, 2.65, 15.667], [2.338, 6.014, 17.165], [2.705, 5.003, 13.988], [1.624, 7.619, 14.838], [9.81, 4.2, 13.747], [3.08, 6.978, 13.98], [4.114, 8.498, 13.526], [3.507, 9.388, 20.903], [10.202, 4.155, 17.065], [8.764, 0.513, 18.969], [7.053, 3.09, 15.656], [8.733, 4.004, 15.476], [7.516, 5.635, 19.32], [8.879, 4.102, 18.758], [1.349, 7.6, 16.84], [7.603, 9.298, 17.079], [5.613, 4.407, 15.709], [3.043, 4.501, 16.025], [10.242, 1.364, 13.321], [8.765, 7.697, 14.539], [6.339, 3.981, 18.873], [6.782, 6.732, 16.288], [10.608, 0.511, 16.583], [8.891, 2.742, 12.659], [7.258, 1.97, 17.054]]}, "run_times": ["melt and quench of 2 cells with the learned potential PET-MAD, 64 runs (177 atoms): 2,523 to 6,088 s each on 4 vCPUs (AMD EPYC, Intel Xeon).", "r²SCAN relaxation, 128 runs (177 atoms): 108 to 919 s each on 16 vCPUs (AMD EPYC, Intel Xeon).", "HSE06 single point, 4 runs (177 atoms): 481 to 632 s each on 16 vCPUs (AMD EPYC)."]}